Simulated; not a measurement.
{"material": "amorphous Tm₂O₃ on monolayer MoS₂", "family": "amorphous insulators on monolayer channels", "design": {"channel": "MoS2", "host": "Tm", "guest": null, "share": 0.3, "nitrogen": 0}, "what": "one periodic stack of amorphous Tm₂O₃ and monolayer MoS₂, with two interfaces", "formula": "Mo12Tm44H8O70S24", "method": "A stack is periodic, with one perfect trigonal prismatic sheet of 12 formula units between the two faces of a film of the insulator. The film was melted and quenched alone by the learned potential PET-MAD, with every mass set to 25 u, and four hydrogens on each face, which extra anions balance (two H₂O in an oxide). Restraints kept it within 21 Å, the anions apart, and each hydrogen on an anion near its face. That potential, with D3's dispersion, laid the sheet on the film and set the stack's height. Then r²SCAN+rVV10 relaxed its atoms for up to about eight steps at Γ, and r²SCAN at one other k-point lined up the sheet and the film's middle by the potentials at their atoms. The insulator's edges are medians over 6 cells of the glass alone, which PET-MAD quenched and r²SCAN relaxed. They are from PBE0 with 1/ε∞ of exact exchange, in one snapshot of PET-MAD's zero-point and 300 K vibrations. The sheet is cut from the 2H crystal, as r²SCAN+rVV10 relaxes that. Its edges are the free sheet's in HSE06, each moved as spin–orbit coupling moves r²SCAN's. The code is our DFT code, but for the crystal, the spin–orbit shifts and the glass's ε∞, which are VASP's.", "check_against_measurements": {"summary": "This method failed its check, against 20 barriers for holes by photoemission on MoS₂ and WS₂ of one or more layers. A change of insulator was 1.31 eV off (root mean square), where 0.5 was allowed and predicting no change gives 1.28. The values were 1.0 eV off, and the worst, one each of TiO₂ and ZnO, 2.5 eV. Three changes of channel on silica were 0.95 eV off, against 0.57. Six conduction edges by internal photoemission were from 0.4 eV too low to 1.4 eV too high. These figures are from before hydrogen was tethered to the anions in the melt. The channel's gap, which the barrier for electrons subtracts, is unchecked, as are the density, the permittivity and the bonds.", "properties": {}}, "known_limit": "Where our DFT code holds a lanthanide's 4f shell in the core, it uses pslibrary's PAW files with an added f projector. That projector was set by agreement with VASP, so a repeat in VASP isn't wholly independent.", "caveats": ["The barriers rest on the dipoles of the film's faces, which the potential and the assumed amount of hydrogen set, and the standard errors leave that out. The potential feels no long-range field, and nothing keeps a film unpolarised. So a stack's barriers are for the film's middle, between faces whose own can differ by 2 eV. An insulator that is grown on a sheet may meet it quite differently, and its screening of the sheet's gap isn't included.", "A stack has a gap if r²SCAN gives it over 0.3 eV at its one k-point. The others are averaged in, and the mean is unsound if they are the majority.", "The learned potential treated Tm as Lu. DFT has Tm with its 4f shell in the core, so the edges leave out any 4f levels.", "By our own rule, a cell is partly crystallised if its cations' strongest Bragg peak is over half a perfect crystal's. Glassy ones have 0.15 to 0.4 of it, and some lie between.", "The hybrid's gaps of these glasses can miss those of real films by about 2 eV either way. Silica's is 9.9 eV against a measured 8.9 (Afanas'ev and Stesmans, 2000).", "The quick quench leaves defects in some films, such as molecules of water, or silicon with under four anions."], "this_stack": {"electron_barrier_ev": 3.168, "hole_barrier_ev": 0.4, "r2scan_gap_at_one_k_point_ev": 1.34}, "mean_of_all_stacks": {"electron_barrier_ev": 3.193, "hole_barrier_ev": 0.374, "percent_with_a_gap": 100.0}, "partly_crystallised": false, "strongest_bragg_peak_of_the_cations": 0.414, "closest_pair_across_without_hydrogen": {"atoms": "S–O", "angstrom": 2.8}, "hydrogens_on_no_anion": 0, "oxygens_with_two_or_more_hydrogens": 0, "quench_ps": 15.0, "structure_from_learned_potential": {"lattice_angstrom": [[11.0, 0.0, 0.0], [-5.5, 9.526, 0.0], [0.0, 0.0, 23.627]], "sites_fractional": [["Mo", 0.1537, 0.643, 0.0598], ["S", 0.8222, 0.313, 0.9949], ["S", 0.8197, 0.3062, 0.1248], ["Mo", 0.3198, 0.9776, 0.0597], ["S", 0.9844, 0.6406, 0.9951], ["S", 0.9878, 0.6453, 0.1259], ["Mo", 0.1556, 0.1448, 0.0586], ["S", 0.8203, 0.8079, 0.9922], ["S", 0.8198, 0.8116, 0.1245], ["Mo", 0.3213, 0.478, 0.0592], ["S", 0.9885, 0.1443, 0.9923], ["S", 0.9867, 0.1386, 0.1226], ["Mo", 0.4879, 0.8099, 0.0592], ["S", 0.1548, 0.4783, 0.9934], ["S", 0.1559, 0.4782, 0.125], ["Mo", 0.487, 0.3128, 0.0602], ["S", 0.154, 0.978, 0.9936], ["S", 0.154, 0.9784, 0.1251], ["Mo", 0.6538, 0.644, 0.0592], ["S", 0.3223, 0.3131, 0.9938], ["S", 0.3194, 0.3112, 0.1256], ["Mo", 0.8199, 0.9751, 0.0573], ["S", 0.4876, 0.6439, 0.9931], ["S", 0.488, 0.6447, 0.1252], ["Mo", 0.654, 0.1423, 0.0587], ["S", 0.3203, 0.8109, 0.9947], ["S", 0.3215, 0.8114, 0.1253], ["Mo", 0.819, 0.4766, 0.0612], ["S", 0.4871, 0.1457, 0.9946], ["S", 0.4883, 0.1447, 0.125], ["Mo", 0.9865, 0.8107, 0.0592], ["S", 0.6547, 0.4769, 0.9942], ["S", 0.6526, 0.4787, 0.1261], ["Mo", 0.9895, 0.31, 0.059], ["S", 0.6522, 0.9751, 0.9925], ["S", 0.6554, 0.9771, 0.1239], ["O", 0.9968, 0.914, 0.8171], ["Tm", 0.6095, 0.4236, 0.4543], ["O", 0.4044, 0.8713, 0.3106], ["O", 0.8867, 0.9466, 0.3246], ["Tm", 0.0686, 0.9307, 0.344], ["O", 0.8302, 0.9621, 0.4625], ["Tm", 0.4393, 0.0121, 0.7575], ["Tm", 0.4551, 0.3393, 0.7769], ["O", 0.1843, 0.2466, 0.4883], ["O", 0.094, 0.7307, 0.6665], ["Tm", 0.1413, 0.3972, 0.4311], ["O", 0.1186, 0.7942, 0.8929], ["Tm", 0.6755, 0.1458, 0.6477], ["O", 0.706, 0.1534, 0.879], ["O", 0.0011, 0.2853, 0.2302], ["O", 0.6648, 0.9962, 0.2612], ["Tm", 0.4396, 0.0118, 0.5048], ["Tm", 0.2556, 0.7054, 0.7052], ["Tm", 0.4879, 0.8372, 0.8535], ["Tm", 0.9473, 0.6797, 0.4367], ["O", 0.5648, 0.5667, 0.7484], ["O", 0.9284, 0.2646, 0.4513], ["Tm", 0.0831, 0.3509, 0.7296], ["O", 0.4644, 0.3013, 0.6724], ["Tm", 0.783, 0.5641, 0.2968], ["O", 0.4144, 0.4073, 0.4264], ["O", 0.0719, 0.9231, 0.4314], ["Tm", 0.6129, 0.7717, 0.4618], ["Tm", 0.8774, 0.0852, 0.3873], ["O", 0.5542, 0.7371, 0.3677], ["Tm", 0.7328, 0.6405, 0.568], ["O", 0.5782, 0.229, 0.7864], ["O", 0.0902, 0.4719, 0.6501], ["Tm", 0.4368, 0.2381, 0.5862], ["O", 0.8277, 0.5241, 0.6028], ["O", 0.42, 0.0011, 0.8542], ["O", 0.6696, 0.6973, 0.6418], ["O", 0.4788, 0.1862, 0.4439], ["O", 0.1022, 0.5434, 0.7561], ["O", 0.6673, 0.8035, 0.8257], ["Tm", 0.233, 0.686, 0.4931], ["O", 0.3024, 0.6702, 0.8766], ["O", 0.9211, 0.2698, 0.3341], ["O", 0.7387, 0.6575, 0.4696], ["Tm", 0.4805, 0.5079, 0.342], ["O", 0.2615, 0.4955, 0.3423], ["Tm", 0.7935, 0.3086, 0.3924], ["O", 0.2967, 0.3495, 0.603], ["O", 0.0982, 0.9713, 0.6568], ["Tm", 0.6825, 0.8331, 0.2934], ["O", 0.8224, 0.3039, 0.7058], ["Tm", 0.0254, 0.8364, 0.7333], ["O", 0.8161, 0.4489, 0.4631], ["Tm", 0.9236, 0.4626, 0.5405], ["O", 0.3607, 0.611, 0.453], ["Tm", 0.3627, 0.4597, 0.5189], ["Tm", 0.9209, 0.5195, 0.6834], ["O", 0.425, 0.7994, 0.7686], ["O", 0.8516, 0.266, 0.5794], ["O", 0.6395, 0.6271, 0.2754], ["O", 0.1444, 0.4715, 0.5253], ["O", 0.3398, 0.2126, 0.8644], ["Tm", 0.0736, 0.3084, 0.595], ["O", 0.4586, 0.9774, 0.6708], ["O", 0.6787, 0.093, 0.4141], ["O", 0.8422, 0.8904, 0.7253], ["Tm", 0.2067, 0.9832, 0.8421], ["O", 0.1069, 0.1946, 0.3769], ["Tm", 0.791, 0.2498, 0.7929], ["O", 0.677, 0.0288, 0.7643], ["Tm", 0.0295, 0.0126, 0.5068], ["O", 0.6485, 0.2303, 0.3222], ["O", 0.6025, 0.4406, 0.8475], ["O", 0.2886, 0.1047, 0.7585], ["O", 0.9425, 0.0948, 0.5626], ["O", 0.9671, 0.2166, 0.7971], ["O", 0.2868, 0.3694, 0.7322], ["O", 0.3381, 0.3208, 0.2915], ["O", 0.322, 0.825, 0.5635], ["O", 0.8349, 0.4408, 0.2434], ["O", 0.0464, 0.6894, 0.518], ["O", 0.1987, 0.8306, 0.7762], ["Tm", 0.2817, 0.1812, 0.4228], ["O", 0.0349, 0.1806, 0.6709], ["Tm", 0.7853, 0.1091, 0.5123], ["Tm", 0.1329, 0.8466, 0.5908], ["O", 0.2635, 0.0501, 0.5425], ["Tm", 0.1347, 0.3104, 0.2996], ["O", 0.9118, 0.4486, 0.8518], ["O", 0.1081, 0.5856, 0.4161], ["O", 0.354, 0.8696, 0.4321], ["O", 0.6596, 0.4715, 0.3663], ["O", 0.9313, 0.8416, 0.5672], ["O", 0.5397, 0.4232, 0.5398], ["Tm", 0.7806, 0.2147, 0.2603], ["O", 0.583, 0.9245, 0.5139], ["Tm", 0.5519, 0.2264, 0.8762], ["Tm", 0.7243, 0.637, 0.8086], ["Tm", 0.8615, 0.9958, 0.8016], ["O", 0.6943, 0.9643, 0.6389], ["O", 0.5306, 0.6655, 0.5435], ["Tm", 0.3279, 0.7049, 0.3722], ["Tm", 0.6098, 0.8154, 0.7249], ["O", 0.2899, 0.0731, 0.3464], ["O", 0.8693, 0.6258, 0.7499], ["Tm", 0.4676, 0.512, 0.6671], ["Tm", 0.8912, 0.9593, 0.6375], ["Tm", 0.1229, 0.6369, 0.8368], ["O", 0.9597, 0.7104, 0.3434], ["Tm", 0.4775, 0.0583, 0.3652], ["O", 0.4173, 0.6773, 0.667], ["O", 0.5715, 0.1583, 0.569], ["Tm", 0.5067, 0.8165, 0.5958], ["Tm", 0.2308, 0.1799, 0.6857], ["H", 0.9094, 0.4848, 0.2161], ["H", 0.021, 0.2829, 0.1908], ["H", 0.4789, 0.9071, 0.2816], ["H", 0.3423, 0.235, 0.2968], ["H", 0.1896, 0.798, 0.9182], ["H", 0.3259, 0.2692, 0.892], ["H", 0.8864, 0.4306, 0.891], ["H", 0.7768, 0.1834, 0.9078]]}, "structure_after_r2scan": {"lattice_angstrom": [[11.0, 0.0, 0.0], [-5.5, 9.526, 0.0], [0.0, 0.0, 23.627]], "sites_fractional": [["Mo", 0.1501, 0.6467, 0.0592], ["S", 0.8169, 0.313, 0.9939], ["S", 0.8163, 0.3088, 0.1254], ["Mo", 0.3166, 0.9792, 0.0606], ["S", 0.9812, 0.6443, 0.9939], ["S", 0.9842, 0.6465, 0.1261], ["Mo", 0.1509, 0.1467, 0.0599], ["S", 0.8173, 0.8107, 0.9928], ["S", 0.8167, 0.8127, 0.1256], ["Mo", 0.3182, 0.4807, 0.0587], ["S", 0.9844, 0.1454, 0.9925], ["S", 0.9818, 0.1426, 0.1246], ["Mo", 0.4838, 0.8117, 0.0596], ["S", 0.1507, 0.4805, 0.9924], ["S", 0.1526, 0.4812, 0.124], ["Mo", 0.4845, 0.3138, 0.0604], ["S", 0.1508, 0.9812, 0.9945], ["S", 0.1499, 0.9798, 0.1264], ["Mo", 0.6504, 0.6453, 0.0596], ["S", 0.3181, 0.3134, 0.9938], ["S", 0.3171, 0.3144, 0.1259], ["Mo", 0.8162, 0.9775, 0.0585], ["S", 0.4848, 0.6466, 0.9926], ["S", 0.4841, 0.6457, 0.1258], ["Mo", 0.6501, 0.1434, 0.0592], ["S", 0.3182, 0.8137, 0.9948], ["S", 0.3172, 0.8122, 0.1263], ["Mo", 0.8164, 0.4784, 0.0608], ["S", 0.4834, 0.1462, 0.9943], ["S", 0.4851, 0.146, 0.1262], ["Mo", 0.9839, 0.8127, 0.0596], ["S", 0.6511, 0.4783, 0.9938], ["S", 0.6504, 0.48, 0.1267], ["Mo", 0.9843, 0.3119, 0.0589], ["S", 0.6486, 0.9758, 0.9927], ["S", 0.6508, 0.9774, 0.125], ["O", 0.9905, 0.9027, 0.8167], ["Tm", 0.6106, 0.4218, 0.4511], ["O", 0.4144, 0.8341, 0.3047], ["O", 0.8485, 0.9184, 0.3315], ["Tm", 0.052, 0.9323, 0.3456], ["O", 0.8264, 0.9541, 0.4708], ["Tm", 0.4378, 0.0317, 0.7507], ["Tm", 0.4704, 0.3553, 0.7706], ["O", 0.1764, 0.2343, 0.4821], ["O", 0.1029, 0.7313, 0.6666], ["Tm", 0.1114, 0.3807, 0.4358], ["O", 0.1372, 0.8223, 0.8993], ["Tm", 0.7203, 0.1493, 0.6676], ["O", 0.6892, 0.1327, 0.8785], ["O", 0.0036, 0.3073, 0.2316], ["O", 0.6778, 0.0045, 0.2454], ["Tm", 0.4466, 0.0043, 0.5], ["Tm", 0.2533, 0.6912, 0.71], ["Tm", 0.5086, 0.8747, 0.8499], ["Tm", 0.9547, 0.6706, 0.4348], ["O", 0.5758, 0.5844, 0.7458], ["O", 0.8888, 0.2397, 0.4597], ["Tm", 0.0946, 0.3535, 0.7394], ["O", 0.4819, 0.323, 0.6755], ["Tm", 0.7744, 0.5811, 0.2951], ["O", 0.4124, 0.391, 0.4246], ["O", 0.0777, 0.9197, 0.4332], ["Tm", 0.6135, 0.7639, 0.46], ["Tm", 0.8637, 0.0668, 0.3934], ["O", 0.5257, 0.707, 0.3744], ["Tm", 0.7348, 0.6378, 0.5641], ["O", 0.5894, 0.2361, 0.7856], ["O", 0.1121, 0.486, 0.6636], ["Tm", 0.4939, 0.2267, 0.595], ["O", 0.8069, 0.505, 0.6011], ["O", 0.4195, 0.0208, 0.8505], ["O", 0.6694, 0.7103, 0.6356], ["O", 0.4955, 0.1745, 0.4315], ["O", 0.1476, 0.5494, 0.7743], ["O", 0.676, 0.8226, 0.8221], ["Tm", 0.2216, 0.6682, 0.4996], ["O", 0.3287, 0.714, 0.8842], ["O", 0.9108, 0.259, 0.3401], ["O", 0.7391, 0.6506, 0.4683], ["Tm", 0.4661, 0.4952, 0.3411], ["O", 0.24, 0.4702, 0.3479], ["Tm", 0.7509, 0.266, 0.3949], ["O", 0.2964, 0.3565, 0.6052], ["O", 0.1065, 0.9728, 0.6552], ["Tm", 0.6425, 0.8368, 0.2999], ["O", 0.8638, 0.3309, 0.7187], ["Tm", 0.0347, 0.8375, 0.7309], ["O", 0.8128, 0.4427, 0.4534], ["Tm", 0.8926, 0.4317, 0.5354], ["O", 0.3273, 0.5738, 0.4572], ["Tm", 0.3608, 0.4315, 0.5171], ["Tm", 0.9225, 0.5206, 0.6765], ["O", 0.4438, 0.8335, 0.764], ["O", 0.8646, 0.2768, 0.5976], ["O", 0.6199, 0.6379, 0.2762], ["O", 0.1083, 0.4495, 0.5276], ["O", 0.3469, 0.2283, 0.8633], ["Tm", 0.0792, 0.3215, 0.604], ["O", 0.4982, 0.0681, 0.6633], ["O", 0.6563, 0.0344, 0.3908], ["O", 0.8447, 0.8783, 0.7236], ["Tm", 0.2079, 0.9974, 0.8395], ["O", 0.0925, 0.1583, 0.3727], ["Tm", 0.8093, 0.2717, 0.8016], ["O", 0.71, 0.0499, 0.7515], ["Tm", 0.0259, 0.0104, 0.5066], ["O", 0.6282, 0.2104, 0.3181], ["O", 0.6219, 0.4562, 0.8438], ["O", 0.2893, 0.1109, 0.7556], ["O", 0.9662, 0.1075, 0.5686], ["O", 0.9744, 0.2255, 0.8101], ["O", 0.2989, 0.3753, 0.731], ["O", 0.3234, 0.3085, 0.2882], ["O", 0.3284, 0.8194, 0.5651], ["O", 0.8228, 0.4447, 0.2441], ["O", 0.0333, 0.6702, 0.522], ["O", 0.2001, 0.8325, 0.7795], ["Tm", 0.282, 0.1681, 0.4186], ["O", 0.0335, 0.1771, 0.6798], ["Tm", 0.7786, 0.0956, 0.5327], ["Tm", 0.1445, 0.8503, 0.5902], ["O", 0.3036, 0.0608, 0.5494], ["Tm", 0.1185, 0.2927, 0.3024], ["O", 0.9188, 0.4643, 0.8604], ["O", 0.0992, 0.5803, 0.419], ["O", 0.3456, 0.8548, 0.4305], ["O", 0.648, 0.4698, 0.3606], ["O", 0.9374, 0.8395, 0.5677], ["O", 0.5418, 0.4063, 0.539], ["Tm", 0.7789, 0.2181, 0.2621], ["O", 0.5803, 0.911, 0.5107], ["Tm", 0.5526, 0.2376, 0.8737], ["Tm", 0.7433, 0.656, 0.804], ["Tm", 0.8723, 0.0056, 0.7958], ["O", 0.7061, 0.9733, 0.6248], ["O", 0.5276, 0.6466, 0.539], ["Tm", 0.3108, 0.6804, 0.3765], ["Tm", 0.6131, 0.8058, 0.7255], ["O", 0.2784, 0.0547, 0.3413], ["O", 0.8782, 0.6249, 0.7461], ["Tm", 0.4687, 0.5147, 0.6621], ["Tm", 0.8972, 0.9533, 0.6369], ["Tm", 0.1377, 0.6553, 0.8441], ["O", 0.9547, 0.7115, 0.343], ["Tm", 0.4603, 0.0295, 0.3569], ["O", 0.4252, 0.6879, 0.669], ["O", 0.6228, 0.1729, 0.5461], ["Tm", 0.5168, 0.8009, 0.5914], ["Tm", 0.239, 0.1879, 0.6785], ["H", 0.9132, 0.4886, 0.2257], ["H", 0.0338, 0.3303, 0.1931], ["H", 0.4359, 0.8711, 0.2665], ["H", 0.3319, 0.225, 0.2931], ["H", 0.2241, 0.8346, 0.9155], ["H", 0.3283, 0.295, 0.8821], ["H", 0.8647, 0.4838, 0.8873], ["H", 0.7643, 0.1542, 0.9049]]}, "definitions": "The barrier for holes is the channel's valence edge less the insulator's, and that for electrons is the insulator's conduction edge less the channel's. By our own rule, the glass's valence edge passes over one filled level for every 20 anions, which in oxides usually puts it 0.2 to 0.7 eV under the highest, and with nitrogen can put it further. Its conduction edge passes over up to as many empty levels that are spread over fewer than ten atoms.", "run_times": ["r²SCAN and HSE06 on the channel in our DFT code, 2 runs (3 to 12 atoms): 8 to 30 s each on 16 vCPUs (AMD EPYC, Intel Xeon).", "melt, quench and vibrations of the glass with PET-MAD, 6 runs (100 atoms): 1,040 to 2,305 s each on 4 vCPUs (AMD EPYC, Intel Xeon).", "r²SCAN relaxation of the glass in our DFT code, 6 runs (100 atoms): 101 to 878 s each on 16 vCPUs (AMD EPYC, Intel Xeon).", "levels of the glass in our DFT code, once with HSE06 and twice with dielectric-dependent PBE0, 6 runs (100 atoms): 205 to 472 s each on 16 vCPUs (AMD EPYC, Intel Xeon).", "melt and quench of the film with PET-MAD, 16 runs (122 atoms): 722 to 2,474 s each on 4 vCPUs (AMD EPYC, Intel Xeon).", "relaxation of the sheet on the film with PET-MAD and D3, 16 runs (158 atoms): 366 to 921 s each on 4 vCPUs (AMD EPYC).", "r²SCAN+rVV10 relaxation of the stack in our DFT code, 16 runs (158 atoms): 73 to 253 s each on 16 vCPUs (AMD EPYC, Intel Xeon)."]}